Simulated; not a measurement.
{"formula": "C8H24FeGe4N2S10", "space_group": "I-4", "property": "Bader charges", "method": {"name": "r²SCAN+rVV10, with Bader's analysis of the density", "program": "our DFT code", "known_error": "In our tests on over 100 crystals, our DFT code's and VASP's mean charges of an element differed by 0.01 e in the median, and by about 0.3 e at most, in perchlorates, where our DFT code's match a calculation with all the electrons."}, "notes": ["Sites are numbered by element in the order of the structure's list, and are given only where an element's atoms differ by 0.05 e or more.", "A Bader charge is not an oxidation state: in a salt it's usually smaller, and in an alloy it also counts how the atoms share the space.", "Our own script averages the atoms' charges, and gives any maximum of the density on a bond between two like atoms of a non-metal or metalloid to those atoms.", "The remaining notes are on the crystal's structure and ground state.", "Without a U, the gap in r²SCAN+rVV10 of a compound with moments on an open d shell can be several times too narrow.", "r²SCAN+rVV10 can choose the wrong magnetic order, or give one to a crystal that really has none."], "values": {"mean_charges_e": {"N": -1.08, "H": 0.08, "Fe": 1.11, "Ge": 1.4, "C": 0.23, "S": -0.83}, "charges_of_unlike_sites_e": {"S1": -0.79, "S2": -0.8, "S3": -0.89}, "mean_basin_volumes_Å3": {"N": 7.2, "H": 5.9, "Fe": 13.7, "Ge": 13.1, "C": 8.8, "S": 32.9}}, "structure": {"cell": {"a": 9.368, "c": 14.181}, "sites": [["N", "2a", 0, 0, 0], ["N", "2c", 0, 0.5, 0.25], ["H", "8g", -0.0265, 0.151, 0.1058], ["H", "8g", 0.0702, 0.8539, 0.8966], ["H", "8g", 0.0628, 0.6414, 0.1445], ["H", "8g", 0.1014, 0.6244, 0.3536], ["H", "8g", 0.0501, 0.283, 0.2343], ["H", "8g", 0.2003, 0.9001, 0.9838], ["Fe", "2b", 0, 0, 0.5], ["Ge", "8g", 0.0684, 0.6797, 0.6603], ["C", "8g", 0.0306, 0.3748, 0.1889], ["C", "8g", 0.06, 0.1146, 0.0609], ["S", "4f", 0, 0.5, 0.5653], ["S", "8g", 0.1152, 0.2461, 0.7479], ["S", "8g", 0.146, 0.1592, 0.421]], "relaxed_in": "r²SCAN+rVV10", "starting_structure": "a calculated one from the Materials Project"}, "ground_state": {"method": "r²SCAN+rVV10", "program": "our DFT code", "energy_above_hull_meV_per_atom": 60, "magnetic_order": "antiferromagnetic"}, "notes_on_the_results": {"notes": ["The remaining notes are on the crystal's structure and ground state.", "The spins lie 9.4 Å or more apart and hardly couple, so they would be paramagnetic at all but the lowest temperatures."]}, "run_times": {"this_property": ["Our DFT code, r²SCAN+rVV10 single point with Bader charges (98 atoms, 32 k-points, spin-polarised): 2.3 min on 16 vCPUs (AMD EPYC)."]}}